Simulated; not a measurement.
{"film": "amorphous Ga₂O₃", "defect": "one added H", "method": "Plane-wave PAW DFT in VASP 6.6.1, with the potentials In_d, Ga_d_GW, Zn, O and H, at 450 eV, in a periodic amorphous cell of about 72 metal atoms, made self-consistent at the one k-point (¼, ¼, ¼). Each run begins with a rough one in PBEsol, which in a charged cell gives a BRMIX warning, as it starts from neutral atoms. Every run is a single point at a structure that r²SCAN relaxed in our DFT code, in a cell that a learned potential had quenched. A defect's structure is a minimum from a search about one site. It needn't be the lowest there, nor its charge the stable one. The cell has one defect for about 100 O, and a uniform background cancels any charge. Its O are matched to the perfect film's by the least movement, which also names any vacant site, and a distance from the defect is from the nearest of that site and its H. r²SCAN and LAK are meta-GGAs, and HSE06 is a screened hybrid. A hyperfine coupling, as ESR or ENDOR sees it, is between the cell's one unpaired electron and a nucleus, with the atoms at rest, scalar relativity and no spin–orbit coupling. It has an isotropic (Fermi contact) part and a dipolar one, and its principal values include both. The core's polarisation is included for O, and left out for the metals. The nuclear g-factors are 5.586 for ¹H, −0.758 for ¹⁷O, 1.231 for ¹¹⁵In, 1.344 for ⁶⁹Ga and 0.350 for ⁶⁷Zn, from PySCF's table. An atom's spin is that within its own sphere, so the atoms' spins add up to less than one, and H's small sphere holds only about 37% of a neutral H atom's. The spread is the share of the atoms over which the spin lies, by the participation ratio of their spins' sizes. The pattern's standard deviation is that in field of all the ESR lines together, resolved splittings included, from the couplings of all the cell's In, Ga and H, taken as those isotopes, over all directions, at a g of 2 and in a much greater field. It isn't one line's width, and where one nucleus gives most of it, ESR may see separate lines. In, Ga and Zn count as bonded to O within 2.65, 2.35 and 2.5 Å, and to H within 2.45, 2.2 and 2.25, and H to O within 1.3.", "film's_making": "The film is modelled by 8 cubic, periodic and stoichiometric cells of 180 atoms, with no surface and no hydrogen of their own. A learned potential cooled each from a melt, at 10 K/ps from 1,900 to 700 K, at no pressure. r²SCAN relaxed the cells to zero pressure, though a cube keeps a shear stress of about 1 GPa, and aged them: it put a vacancy (neutral, and +2) or a proton at each O, or a hydride beside each metal atom, relaxed, undid that and relaxed again, and kept any form that was over 0.04 eV lower with no O–O or metal–metal bond. A wider search can still find lower ones. A sputtered or ALD film isn't made so, and its structure may differ.", "known_errors": "Such a form is almost never the stable one, and many sites have none. Of about 2,100, 99% lay over the mean of the two neighbouring charges in HSE06, and a neutral H atom by 1.7 to 3.2 eV. In eight small radicals in r²SCAN, each element's largest principal values were on average within 3% of those of PySCF with all electrons. In another, whose spin lies in a p orbital of O, r²SCAN's isotropic part there was 50% too large, and HSE06's 4%. At a Zn with spin in its d shell, the core's term that is left out can exceed the isotropic coupling. In six defects' cells in r²SCAN, four k-points moved the largest isotropic coupling by at most 3%, though in three the gap closed, so a larger cell, which wasn't tried, might not hold the electron so. LAK's and HSE06's values are at r²SCAN's structure, and would differ at their own. No second code has repeated a film.", "lab_check": "Against the largest principal values at ten nuclei, of interstitial Zn in ZnSe, H in CaF₂, muonium in MgO and the radicals ZnH, GaO and InO, HSE06's median miss was 5%, with eight within 30%, which passes our bars of 15% and three quarters. r²SCAN's was 5%, and LAK's 6%. But the only Ga and In among them, in GaO and InO, were 46 and 68% too small in HSE06, 30 and 44% in r²SCAN, and 10 and 12% in LAK. We found no measured coupling of a vacancy, or in a film.", "series": "Hyperfine couplings: added H atoms in amorphous Ga₂O₃", "cell": {"name": "cell 5, site 136", "atoms_with_no_defect": "Ga72 O108", "side_Å": 12.87, "film's_density_g/cm³": 5.26}, "charge": "0", "hydrogen_is": "a hydroxyl", "atoms_within_4_Å_of_the_defect_or_described_below,_by_their_numbers_in_this_cell,_xyz_in_Å": "H 180: 0.00 0.00 0.00; O 103: 0.66 0.29 -0.66; Ga 33: 2.23 -0.69 -0.30; Ga 60: -0.24 0.23 -2.57; O 150: -2.28 1.03 0.77; Ga 15: 0.62 -1.74 1.87; O 136: -0.71 -1.58 -2.19; O 171: -1.77 1.03 -1.95; Ga 45: -3.05 0.40 -0.75; O 162: 2.46 -1.44 1.39; O 73: 2.65 1.48 1.12; Ga 7: -1.53 2.76 0.73; Ga 5: 1.73 2.81 0.17; O 145: 2.19 -2.14 -1.46; O 176: 0.20 3.29 1.04; O 122: 1.52 0.60 -3.18; O 92: 1.40 2.91 -1.60; Ga 36: 0.69 -2.73 -2.39; O 157: -3.33 -1.32 -1.06; O 156: 0.36 -1.11 3.57; O 178: -0.16 -3.37 1.68; O 146: 3.64 0.37 -1.02; O 134: -2.79 -2.05 1.68; Ga 46: -0.50 0.54 3.87; O 110: 0.67 1.81 3.47; Ga 54: 3.96 -1.41 2.66; Ga 30: -0.42 -1.94 5.19", "electrons": "one more than O²⁻, OH⁻, H⁻ and H₂ need", "spin's_spread": {"r²SCAN": 0.029, "LAK": 0.028, "HSE06": 0.024}, "atom_with_the_most_spin_in_its_sphere": {"r²SCAN": "Ga 15", "LAK": "Ga 15", "HSE06": "Ga 15"}, "nuclei,_which_are_any_H_and_the_atoms_with_the_most_spin_or_contact_density": [{"nucleus": "¹H of atom 180", "neighbours_(and_how_many_O_each_metal_has)": "nearest O at 0.978 and 2.61 Å; its O has Ga at 1.89 Å (4 O), Ga at 2.11 Å (5 O)", "spin_in_s,_p_and_d": {"r²SCAN": "-0.002 0.007 0.000", "LAK": "-0.004 0.009 0.000", "HSE06": "-0.003 0.006 0.000"}, "isotropic_coupling_MHz": {"r²SCAN": -12.0, "LAK": -16.7, "HSE06": -13.2}, "principal_values_MHz": {"r²SCAN": [7.4, -16.8, -26.7], "LAK": [5.6, -22.6, -33.2], "HSE06": [6.4, -17.8, -28.1]}}, {"nucleus": "⁶⁹Ga of atom 15", "neighbours": "O at 1.82, 1.83 and 1.93 Å; nearest metal Ga at 2.90 Å", "from_the_defect_Å": 2.63, "in_the_perfect_film": "O at 1.76, 1.82, 1.86 and 2.14 Å; nearest metal Ga at 2.94 Å", "moved_from_there_Å": 0.69, "spin_in_s,_p_and_d": {"r²SCAN": "0.121 0.108 0.009", "LAK": "0.125 0.107 0.008", "HSE06": "0.129 0.113 0.012"}, "isotropic_coupling_MHz": {"r²SCAN": 2390, "LAK": 2463, "HSE06": 2513}, "principal_values_MHz": {"r²SCAN": [2317, 2320, 2532], "LAK": [2386, 2388, 2614], "HSE06": [2436, 2439, 2663]}}, {"nucleus": "¹⁷O of atom 162", "neighbours_(and_how_many_O_each_metal_has)": "Ga at 1.86 Å (4 O), Ga at 1.93 Å (3 O), Ga at 1.96 Å (6 O)", "from_the_defect_Å": 3.17, "in_the_perfect_film": "Ga at 1.86 Å (4 O), Ga at 1.89 Å (4 O), Ga at 2.01 Å (6 O)", "moved_from_there_Å": 0.04, "spin_in_s,_p_and_d": {"r²SCAN": "0.013 0.053 0.000", "LAK": "0.013 0.055 0.000", "HSE06": "0.014 0.053 0.000"}, "isotropic_coupling_MHz": {"r²SCAN": -126, "LAK": -124, "HSE06": -132}, "principal_values_MHz": {"r²SCAN": [-115, -115, -148], "LAK": [-113, -113, -145], "HSE06": [-120, -121, -155]}}, {"nucleus": "¹⁷O of atom 178", "neighbours_(and_how_many_O_each_metal_has)": "Ga at 1.82 Å (3 O), Ga at 1.85 Å (5 O), Ga at 2.06 Å (5 O)", "from_the_defect_Å": 3.77, "in_the_perfect_film": "Ga at 1.76 Å (4 O), Ga at 1.83 Å (5 O)", "moved_from_there_Å": 0.57, "spin_in_s,_p_and_d": {"r²SCAN": "0.007 0.047 0.000", "LAK": "0.008 0.052 0.000", "HSE06": "0.008 0.047 0.000"}, "isotropic_coupling_MHz": {"r²SCAN": -68.2, "LAK": -70.5, "HSE06": -68.8}, "principal_values_MHz": {"r²SCAN": [-58.1, -58.4, -88.0], "LAK": [-60.3, -60.6, -90.6], "HSE06": [-58.6, -59.0, -88.9]}}, {"nucleus": "⁶⁹Ga of atom 54", "neighbours": "O at 1.92, 1.96, 1.97, 2.09, 2.14 and 2.17 Å; nearest metal Ga at 3.08 Å", "from_the_defect_Å": 4.97, "in_the_perfect_film": "O at 1.95, 1.96, 2.01, 2.06, 2.11 and 2.13 Å; nearest metal Ga at 3.03 Å", "moved_from_there_Å": 0.05, "spin_in_s,_p_and_d": {"r²SCAN": "0.012 0.006 0.001", "LAK": "0.011 0.006 0.001", "HSE06": "0.011 0.006 0.001"}, "isotropic_coupling_MHz": {"r²SCAN": 249, "LAK": 224, "HSE06": 224}, "principal_values_MHz": {"r²SCAN": [244, 245, 257], "LAK": [219, 220, 233], "HSE06": [219, 220, 233]}}, {"nucleus": "⁶⁹Ga of atom 30", "neighbours": "O at 1.90, 1.93, 1.94, 1.98 and 2.01 Å; nearest metal Ga at 2.81 Å", "from_the_defect_Å": 5.56, "in_the_perfect_film": "O at 1.89, 1.91, 1.94, 2.00 and 2.02 Å; nearest metal Ga at 2.80 Å", "moved_from_there_Å": 0.11, "spin_in_s,_p_and_d": {"r²SCAN": "0.005 0.002 0.001", "LAK": "0.004 0.002 0.001", "HSE06": "0.004 0.002 0.001"}, "isotropic_coupling_MHz": {"r²SCAN": 93.3, "LAK": 80.3, "HSE06": 78.5}, "principal_values_MHz": {"r²SCAN": [91.4, 91.7, 96.8], "LAK": [78.2, 78.5, 84.3], "HSE06": [76.5, 76.8, 82.2]}}, {"nucleus": "⁶⁹Ga of atom 33", "neighbours": "O at 1.86, 1.86, 1.89 and 1.90 Å; nearest metal Ga at 2.90 Å", "from_the_defect_Å": 2.35, "in_the_perfect_film": "O at 1.84, 1.87, 1.89 and 1.93 Å; nearest metal Ga at 2.97 Å", "moved_from_there_Å": 0.1, "spin_in_s,_p_and_d": {"r²SCAN": "0.004 -0.002 0.001", "LAK": "0.002 -0.003 0.001", "HSE06": "0.003 -0.001 0.001"}, "isotropic_coupling_MHz": {"r²SCAN": 78.0, "LAK": 58.9, "HSE06": 67.7}, "principal_values_MHz": {"r²SCAN": [75.9, 76.7, 81.5], "LAK": [56.4, 57.7, 62.7], "HSE06": [65.0, 65.9, 72.1]}}], "ESR_pattern's_standard_deviation_mT": {"whole": {"r²SCAN": 96.3, "LAK": 99.0, "HSE06": 101.0}, "without_the_nucleus_that_adds_most": {"r²SCAN": 12.2, "LAK": 10.6, "HSE06": 10.5}}, "run_times": ["r²SCAN single point with spin, and hyperfine couplings, in VASP (181 atoms): 1,471 s on 16 vCPUs (Intel Xeon).", "LAK single point with spin, and hyperfine couplings, in VASP (181 atoms): 1,976 s on 16 vCPUs (AMD EPYC).", "HSE06 single point with spin, and hyperfine couplings, in VASP (181 atoms): 3,668 s on 32 vCPUs (AMD EPYC)."]}